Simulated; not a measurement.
{"formula": "Sr2Ca(BO3)2", "space_group": "C2/m", "property": "Seebeck coefficient against doping and temperature", "of": {"carriers": "holes"}, "method": {"name": "Boltzmann equation at a constant relaxation time, on r²SCAN's bands with spin–orbit coupling", "program": "The DFT code and BoltzTraP2 26.3.1", "known_error": "In our only tests with gaps over 1 eV in r²SCAN, on three oxides and TiCoSb, whose gaps reach 2.2 eV, it fell short of all 14 measured coefficients, typically by a third."}, "notes": ["BoltzTraP2 interpolated the bands from 209 k-points that symmetry leaves distinct, and misses further points near the edges by about 1 meV.", "Each mass is that of one parabolic band with as many holes and the same conductivity or Seebeck coefficient.", "While one sign of carrier conducts, the coefficient depends on how the relaxation time changes with energy, and not on its length. The second set of values has scattering in proportion to the density of states, which in doped crystals missed measurements by more, nearly always falling short, and sometimes had the wrong sign.", "Doping only moves the Fermi level in the static crystal's bands, which is crude at 10²¹ per cm³. Phonon drag and polarons are left out, and whether the crystal can be so doped or so heated isn't calculated.", "The remaining notes are on the crystal's structure and ground state.", "The gap in r²SCAN is typically 20 to 30% too narrow, by our tests."], "caution": "Some of these results are doubtful; see the notes after them.", "values": {"net_doping_per_cm3": [1e+18, 1e+19, 1e+20, 1e+21], "seebeck_coefficient_microvolt_per_K": {"300 K": [640, 442, 245, 74], "600 K": [717, 519, 322, 140], "900 K": [768, 569, 372, 182]}, "seebeck_coefficient_with_scattering_by_density_of_states_microvolt_per_K": {"300 K": [616, 418, 223, 40], "600 K": [676, 478, 280, 85], "900 K": [716, 517, 319, 124]}, "seebeck_coefficient_by_axis_microvolt_per_K": {"best conducting": {"300 K": [642, 444, 247, 76], "600 K": [719, 521, 324, 141], "900 K": [769, 571, 374, 184]}, "second": {"300 K": [637, 438, 242, 71], "600 K": [713, 514, 317, 136], "900 K": [762, 564, 366, 176]}, "third": {"300 K": [642, 444, 248, 96], "600 K": [745, 547, 352, 179], "900 K": [810, 612, 415, 227]}}, "conductivity_over_relaxation_time_1e18_per_ohm_m_s": {"300 K": [0.015, 0.15, 1.4, 12], "600 K": [0.012, 0.12, 1.2, 11], "900 K": [0.01, 0.1, 0.99, 8.9]}, "conductivity_over_relaxation_time_by_axis_1e18_per_ohm_m_s": {"best conducting": {"300 K": [0.025, 0.25, 2.5, 22], "600 K": [0.022, 0.22, 2.1, 19], "900 K": [0.018, 0.18, 1.7, 16]}, "second": {"300 K": [0.018, 0.18, 1.8, 14], "600 K": [0.015, 0.15, 1.5, 13], "900 K": [0.012, 0.12, 1.2, 10]}, "third": {"300 K": [0.00091, 0.0091, 0.089, 0.81], "600 K": [0.00086, 0.0086, 0.085, 0.84], "900 K": [0.00082, 0.0082, 0.082, 0.81]}}, "fermi_level_below_the_valence_band_top_eV": {"300 K": [-0.14, -0.08, -0.01, 0.1], "600 K": [-0.32, -0.2, -0.08, 0.07], "900 K": [-0.53, -0.35, -0.17, 0.03]}, "conductivity_mass_in_electron_masses": {"300 K": [1.9, 1.9, 2.0, 2.3], "600 K": [2.3, 2.3, 2.3, 2.6], "900 K": [2.8, 2.8, 2.8, 3.2]}, "seebeck_mass_in_electron_masses": {"300 K": [3.1, 3.1, 3.0, 2.6], "600 K": [2.8, 2.8, 2.8, 2.8], "900 K": [2.8, 2.8, 2.8, 2.7]}, "highest_power_factor_over_relaxation_time_1e10_W_per_m_K2_s": {"300 K": 10, "600 K": 21, "900 K": 29}, "doping_at_that_power_factor_per_cm3": {"300 K": 3e+20, "600 K": 7e+20, "900 K": 1e+21}, "seebeck_coefficient_at_that_power_factor_microvolt_per_K": {"300 K": 168, "600 K": 161, "900 K": 182}, "gap_of_these_bands_eV": 4.59}, "structure": {"cell": {"a": 9.281, "b": 5.287, "c": 6.437, "beta": 119.08}, "sites": [["Sr", "4i", 0.2048, 0, 0.6831], ["Ca", "2a", 0, 0, 0], ["B", "4i", 0.4513, 0, 0.2524], ["O", "4i", 0.2827, 0, 0.1508], ["O", "8j", 0.0387, 0.2752, 0.2984]], "relaxed_in": "r²SCAN", "starting_structure": "a calculated one, made by putting other elements into a structure from the Materials Project or the Crystallography Open Database and relaxing it with the learned potential PET-OMat"}, "ground_state": {"method": "r²SCAN", "program": "dft", "energy_above_hull_meV_per_atom": 4, "magnetic_order": "none"}, "notes_on_the_results": {"notes": ["The bands have a gap of 4.59 eV, against a gap of 4.59 eV without spin–orbit coupling.", "Within 0.3 eV of their top, the valence bands have maxima at Γ (one valley) and at a point near k = (0.17, 0, 0.19) (2 valleys, 0.15 eV lower). Here k is in the reciprocal axes of the conventional cell. Valleys with a barrier of under 15 meV between them count as one.", "The values without an axis are for grains of all orientations side by side. In so low a symmetry the axes are the conductivity's principal ones, which are found anew at each doping and temperature. It can conduct under 5% as well along the third as it does at best, so the coefficient there is of little use.", "The highest power factor is sought among the dopings of 10¹⁷ to 10²¹ per cm³ that give the coefficient the carriers' own sign, and leave the Fermi level within 0.5 eV of the gap. At 900 K it is still rising at one of those limits."]}, "run_times": {"this_property": ["r²SCAN+SOC single point with band energies, 3 runs (11 atoms, 72 k-points): from 13 s (bands at 42 k-points) to 19 s (bands at 113 k-points) on 16 vCPUs (AMD EPYC), summing to 47 s.", "BoltzTraP2, band interpolation and Boltzmann transport (11 atoms, 7 bands, 209 irreducible k-points): 12 s on 4 vCPUs (AMD EPYC).", "BoltzTraP2, band interpolation and search for valleys (11 atoms, 7 bands, 209 irreducible k-points): 5 s on 4 vCPUs (AMD EPYC).", "Together these used 14 vCPU-minutes."]}}